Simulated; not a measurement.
{"formula": "VMn2Co", "space_group": "P4/mmm", "property": "optical response and colour of a metal", "method": {"name": "r²SCAN", "program": "dft", "known_error": "In our tests on 21 metals, its reflectance near 633 nm missed the measured one by 4 percentage points in the median, but by 19 to 28 in copper, TiN and AuAl₂, and in an earlier test by 38 in VN."}, "notes": ["The spectrum is that of independent particles, without local fields or spin–orbit coupling. The free electrons' damping isn't calculated, but taken as 0.1 eV. The transitions between bands are smeared by 0.1 eV, and their lifetimes, which would smooth peaks and dips, are left out.", "A reflectance is a flat surface's at normal incidence, and the colour is that of its mirror reflection in daylight. They and ε are means over polarisations. The film is free-standing and has that mean ε, and the sunlight is AM1.5G. The sphere is far smaller than the wavelength, and a value for a range is a mean over photon energy.", "These are the figures of the magnetic order that is given, and can change much with that order. The plasma energy and colour can be far off if the moments are false.", "The lowest plasmon is taken as the first energy at which ε₁ rises through zero with an ε₂ under 2, or under 5 if that zero is sharp. The strongest peak of energy loss can lie far higher. Over 8 eV ε₁ often grazes zero, so the plasmon can be many eV wide, and another zero could have counted. Its energy hasn't been tested against measurement.", "The remaining notes are on the crystal's structure and ground state.", "r²SCAN puts the magnetic metals Cr, Fe and Co too low in energy beside many of their compounds, so one that has been made can seem unstable, most of all where that element is among its competing phases.", "r²SCAN can give a metal moments that are too large, or that the real one lacks, and can choose the wrong order."], "values": {"unscreened_plasma_energy_of_free_electrons_eV": 3.9, "least_unscreened_plasma_energy_over_polarisations_eV": 3.75, "polarisation_of_plasmon_and_onset": "none, as they are those of the mean ε", "lowest_plasmon_eV": 9.47, "interband_onset_eV": null, "reflectance_percent": {"450 nm": 54, "550 nm": 51, "633 nm": 49, "650 nm": 49}, "permittivity_at_633_nm": {"ε1": 12, "ε2": 21}, "interband_ε2": {"0.5 eV": 46, "0.75 eV": 42, "1 eV": 28, "1.25 eV": 16, "1.5 eV": 18, "2 eV": 20, "3 eV": 26, "5 eV": 7.9}, "colour_CIELAB": {"L*": 77, "a*": -1, "b*": -3, "C*": 3}, "sunlight_absorbed_by_an_opaque_piece_percent": 46, "daylight_through_a_10_nm_film_percent": 19, "width_of_hyperbolic_range_eV": 0.0, "absorption_of_a_small_sphere_in_water_um2_per_um3": {"400 to 700 nm": 8.4, "700 to 1350 nm": 5.5}, "mean_interband_ε2_from_800_to_2500_nm": 29}, "structure": {"cell": {"a": 2.94, "c": 5.779}, "sites": [["V", "1a", 0, 0, 0], ["Mn", "2h", 0.5, 0.5, 0.2606], ["Co", "1b", 0, 0, 0.5]], "relaxed_in": "r²SCAN", "starting_structure": "a calculated one from the Alexandria database"}, "ground_state": {"method": "r²SCAN", "program": "dft", "energy_above_hull_meV_per_atom": 53, "magnetic_order": "ferrimagnetic"}, "notes_on_the_results": {"notes": ["The free electrons' plasma energy is 3.90 eV (4.0 across c and 3.7 along c). The mean ε₁ first rises through zero at 1.19 eV, but with an ε₂ of 18 that is too damped to count as a plasmon. The lowest zero that is sharp, or has little loss, is the plasmon at 9.47 eV. By axis, the lowest plasmons are: 7.44 eV (a zero at 1.14 eV is too damped) across c and none under 8 eV (a zero at 0.47 eV is too damped) along c.", "Up to 8 eV, the mean ε₂ of the transitions between bands has local peaks of 51 at 0.6 eV, 26 at 3.1 eV and 5.0 at 7.7 eV. It is already over 1 at 0.3 eV, the lowest energy that is looked at, so no onset is given. A clear window, in which it stays under 1 just above the plasmon, is looked for only where the plasmon lies under 5 eV.", "Between 0.5 and 5 eV, a small sphere of it in water absorbs with its most prominent peak at 1.24 eV, where its cross-section for each volume is 7.0 μm² per μm³ and ε is 0.22 + 18i for the polarisation that absorbs most. By 5 eV that cross-section has risen further, to 57. The sphere's plasmon needs ε₁ near −3.5 and a small ε₂.", "From 0.47 eV to 0.89 eV, ε₁ is negative for one polarisation and positive for another, and that is the widest of several such stretches. But to count as hyperbolic it has to be larger in size than ε₂ in both, and no such range is 0.05 eV wide. Within that stretch it comes nearest at 0.63 eV, where ε is −22 + 58i across c and 20 + 52i along c.", "The remaining notes are on the crystal's structure and ground state.", "Another structure of this formula, one built by analogy with a form of CrMn₂Co, in space group Fm-3m, lies 24 meV per atom below the crystal."]}, "run_times": {"this_property": ["r²SCAN single point with independent-particle optics (4 atoms, 4,096 k-points, 70 bands, k·p interpolation between the k-points, spin-polarised): 4.2 min on 4 vCPUs (Intel Xeon)."]}}